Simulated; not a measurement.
{"formula": "BaAgP3O9", "space_group": "P2_12_12_1", "property": "point defect", "of": {"defect": "N on O's site", "site": ["O", "4a", 0.0766, 0.4021, 0.7732]}, "method": {"name": "r²SCAN supercell at one k-point, searched from several starting structures in PBEsol, relaxed in VASP, given its energies by single points in our DFT code, corrected for its size, and set against HSE06's band edges", "program": "VASP 6.6.1 for the supercells' structures, with our DFT code for their energies, our DFT code for the band edges and the permittivity, and pydefect 0.10.1 for the correction", "known_error": "Twenty-four acceptors' levels were 0.26 eV from measured ones on average, and mostly too deep, and localised holes were up to 0.8 eV too deep; formation energies were 0.5 eV off for Schottky and Frenkel pairs, nearly all in halides, and a like calculation of neutral oxygen vacancies was 0.8 eV off. All those tests but the oxygen vacancies' had VASP's energies for the supercells, and not our DFT code's. The cells weren't relaxed again in our DFT code, which would usually change the energies only slightly. A capture's relaxation and emission peak are more sensitive to that."}, "notes": ["The remaining notes are on the crystal's structure and ground state.", "r²SCAN puts Cu's and Ag's filled d levels too high, so such a compound's gap is typically 0.8 to 1.5 eV too narrow, and can close."], "caution": "Some of these results are doubtful; see the notes after them.", "structure": {"cell": {"a": 5.91, "b": 11.113, "c": 12.358}, "sites": [["Ag", "4a", 0.1029, 0.0166, 0.3665], ["Ba", "4a", 0.0958, 0.3904, 0.4187], ["P", "4a", 0.0896, 0.2956, 0.6854], ["P", "4a", 0.1055, 0.6537, 0.6432], ["P", "4a", 0.1113, 0.9138, 0.6317], ["O", "4a", -0.0075, 0.0627, 0.9308], ["O", "4a", 0.0139, 1.001, 0.5526], ["O", "4a", 0.0837, 0.1797, 0.763], ["O", "4a", 0.0766, 0.4021, 0.7732], ["O", "4a", 0.1062, 0.7815, 0.5806], ["O", "4a", 0.1154, 0.7979, 0.886], ["O", "4a", 0.1633, 0.0587, 0.1796], ["O", "4a", 0.1733, 0.3673, 0.1978], ["O", "4a", 0.1886, 0.6994, 0.1287]], "relaxed_in": "r²SCAN", "starting_structure": "a measured one from the Crystallography Open Database"}, "values": {"host_band_gap_eV": 5.13, "stable_charges": [0, -1], "further_charges_may_be_stable": true, "transition_levels": [{"charges": "0/-1", "above_valence_band_eV": 2.02, "below_conduction_band_eV": 3.11, "kind": "hole localised at the defect"}], "formation_energy_with_fermi_level_at_valence_band_top_eV": {"0": 2.4, "-1": 4.42}, "formation_energy_with_fermi_level_in_mid_gap_eV": 1.86, "growth_for_these_energies": {"favours_the_defect": "most", "chemical_potentials_from_elements_at_0_K_eV": {"N": -1.03, "O": -2.03}, "in_equilibrium_with": ["elemental Ag", "N₂ gas at 1000 K and 1 bar", "solid Ba₂P₆O₁₇ from the Materials Project"]}, "unpaired_electrons": {"0": 1, "-1": 0}, "capture_of_a_carrier": {"charge_before": 0, "captures": "electron", "zero_phonon_line_eV": 3.11, "relaxation_energy_eV": 1.33, "mean_phonon_energy_meV": 68, "huang_rhys_factor": null, "classical_barrier_to_nonradiative_capture_eV": 0.59, "emission_peak_if_radiative_eV": 1.77, "emission_width_at_300_K_eV": 0.76}}, "ground_state": {"method": "r²SCAN", "program": "our DFT code", "energy_above_hull_meV_per_atom": 0, "magnetic_order": "none"}, "notes_on_the_results": {"notes": ["Charges from +1 to −1 were calculated, in a supercell of 112 atoms whose images lie 11.8 Å apart. There, at one mean-value k-point, away from Γ, VASP relaxed eleven defect structures with PBEsol, and then, with r²SCAN, the best at each charge that the defect held. A relaxation stops, often at its first step in the second functional, once it is predicted to gain under 4 meV more in the first or 8 meV in the second, and that gain is counted. One that runs out of steps may have up to 50 meV left. The size correction (after Kumagai and Oba) uses a static permittivity of 6.3 to 7.2 by axis. Of three sites it is on the one that is lowest at a charge of −1, by 1.20 and 1.26 eV in PBEsol. Its other charges were started only there, and on another site its levels may differ. Of the nine sites that O has, only three were calculated.", "Aligned by the mean electrostatic potential, HSE06's valence-band top lies 1.03 eV below r²SCAN's, and its conduction-band bottom 0.46 eV above r²SCAN's, whose gap is 3.65 eV with the supercell's settings. Unless it is said below, a deep level stays put while those edges move, so its depth changes by that edge's shift.", "The formation energies and levels are from single points in our DFT code with r²SCAN, at the same k-point, on the structures that VASP relaxed: the perfect cell's and the defect's at charges of +1, 0 and −1, and also as the trapped hole distorts it. The elements' energies are our DFT code's too, as the chemical potentials are. The structures, the spins, the orbitals that decide which states count and the relaxation that follows a capture are VASP's. So are r²SCAN's own gap and band edges above, and the energy by which the perfect crystal traps a carrier, which therefore compares only roughly with the energies here.", "At the level (0/−1) the hole is localised on a single Ag (one with 4 O neighbours). Its energy is taken from the orbital that it empties, in the distorted cell with that orbital filled, since r²SCAN would spread it out, and moves with the valence-band top from r²SCAN to HSE06. It isn't known whether the defect can turn positive, since no starting structure put a second hole into the first one's distortion.", "At a charge of −1, it has 2 P at 1.59 Å, where O had 2 P at 1.61 Å. At a charge of 0 the defect has the localised hole. 77% of its orbital is on one Ag, with 6% on one O nearby. The Ag's 4 bonds to O, of 2.34 to 2.54 Å, shorten by between 0.15 and 0.30 Å.", "At a charge of 0 the defect can capture an electron from the conduction-band bottom, which frees 3.11 eV. The atoms then move, by 5.2 amu^½ Å in mass-weighted distance, and give 1.33 eV to phonons, so the emission peaks at 1.77 eV. Of that relaxation, 0.36 eV is the correction for the cell's size, mostly for the ions' polarisation beyond it. The motion and its forces are only those within the cell. By the forces that set off that motion, the phonons' mean energy is 68 meV, and so the Huang–Rhys factor is 20. That makes the band 0.71 eV wide at half its height in the cold, and 0.76 eV at 300 K. The two states' parabolas cross 0.59 eV up, which is the classical barrier to capture without light. Any error in HSE06's gap passes into these energies. Stiff modes rule the phonons' mean energy, and far softer ones the atoms' motion, so that Huang–Rhys factor can't be trusted. The electron is taken from its band's edge, though by this method it first traps itself in this crystal, by 0.51 eV, which would lower the zero-phonon line by as much. In our tests in GaN, this method's emission peaks were 0.15 to 0.9 eV too low.", "By this method a hole also traps itself in the perfect crystal, by 1.27 eV, so no more than the rest of its depth binds it to the defect.", "N₂ and O₂ are taken as no richer than at 1000 K and 1 bar, and all else is at 0 K. With the Fermi level less than 0.71 eV below the conduction-band bottom its energy is below zero, so it would form until it had pushed the Fermi level back.", "Only the nearest neighbours are listed, so longer bonds may be left out. HSE06 often makes so wide a gap too narrow, by a few tenths of an eV or, in the widest, by over 2 eV, so levels may lie further from one edge or both than is given, and one just inside the true gap may be missed. The edges' error also passes into the formation energies of charged states, and of those with a shallow or localised carrier."]}, "run_times": {"this_property": ["Our DFT code, r²SCAN single point, 6 runs: from 48 s (112 atoms, 1 k-point) to 2.4 min (112 atoms, 1 k-point, charged cell) on 4 vCPUs, summing to 10 min.", "Our DFT code, HSE06 single point with band energies (56 atoms, 8 k-points, bands at 1 k-point): 4.8 min on 32 vCPUs (AMD EPYC).", "Our DFT code, r²SCAN single point with band energies (56 atoms, 45 k-points, bands at 4 k-points): 41 s on 16 vCPUs (AMD EPYC).", "Our DFT code, r²SCAN single point with band energies (56 atoms, 45 k-points, bands at 12 k-points): 2.6 min on 4 vCPUs (Intel Xeon).", "Our DFT code, r²SCAN DFPT Γ-point phonons, permittivity and Born charges with their ground state (56 atoms, 12 k-points, further k-points of its own for the field's response): 6.8 min on 16 vCPUs (AMD EPYC).", "pydefect, finite-size charge corrections, 18 runs: 2 to 6 s each on 4 vCPUs, summing to 53 s.", "Its runs, timed or not, include those on the perfect crystal, and any on an element, but not those behind its hull of competing phases."]}}